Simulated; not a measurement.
{"formula": "CaP2S6", "space_group": "C2/c", "property": "refractive index and optical absorption", "method": {"name": "r²SCAN by independent particles, moved to HSE06's gap, without excitons, local fields, phonons or spin–orbit coupling", "program": "dft", "known_error": "In our tests on 54 crystals with direct gaps over 1.2 eV, it missed the refractive index measured below the gap by 3% on average, while Abbe numbers were about a quarter too high, and absorption near the edge was often only half the measured."}, "notes": ["The onsets share the error of HSE06's gap. In our tests on 150 semiconductors to which it gave 1 to 4 eV, HSE06 missed the measured gap by 0.3 eV on average, and was up to about 1 eV too narrow in ionic ones.", "Coordinates of k are in the reciprocal axes of the conventional cell.", "The remaining notes are on the crystal's structure and ground state.", "The gap in r²SCAN is typically 20 to 30% too narrow, by our tests."], "structure": {"cell": {"a": 12.207, "b": 12.173, "c": 5.93, "beta": 103.18}, "sites": [["Ca", "4e", 0, 0.1313, 0.25], ["P", "8f", 0.21, 0.4216, 0.2524], ["S", "8f", 0.1209, 0.0803, 0.6998], ["S", "8f", 0.134, 0.2908, 0.0971], ["S", "8f", 0.1469, 0.434, 0.5568]], "relaxed_in": "r²SCAN", "starting_structure": "a calculated one from the Alexandria database"}, "values": {"refractive_index_at_long_wavelengths": 2.32, "electronic_permittivity": 5.38, "refractive_index_at_589_nm": 2.45, "refractive_index_at_589_nm_by_polarisation": {"at 25° from a": 2.39, "along b": 2.43, "at 11° from c": 2.52}, "birefringence_at_long_wavelengths": 0.094, "birefringence_at_589_nm": 0.129, "abbe_number": 13, "onset_of_direct_absorption_at_1_per_μm_eV": 3.28, "onset_above_band_gap_eV": 0.17, "onset_of_direct_absorption_at_10_per_μm_eV": 3.72, "direct_absorption_at_589_nm_per_μm": 0, "efficiency_of_an_ideal_solar_cell_0.5_μm_thick_by_direct_absorption_percent": 2.5}, "ground_state": {"method": "r²SCAN", "program": "dft", "energy_above_hull_meV_per_atom": 90, "magnetic_order": "none"}, "notes_on_the_results": {"notes": ["Every transition is moved up by 0.68 eV, which makes the least direct gap 3.11 eV, as in HSE06. That is also its band gap.", "The transition across r²SCAN's least direct gap, at the zone-boundary point k = (0, 1, 0), is weak: its Kane energy 2|p|²/m is 0.08 eV, as a mean over polarisations. The first transition at that point whose mean Kane energy is 1 eV or more lies 0.83 eV higher.", "Some polarisation reaches 1 per μm at 3.21 eV, and at 3.41 eV all of them do, a spread of 0.20 eV. The first polarisation lies perpendicular to the bc plane and the last along b, 90° apart.", "Up to 10 eV, the mean ε₂, smoothed by 0.1 eV, has peaks of 6.8 at 5.6 eV, 5.9 at 7.9 eV and 5.8 at 8.8 eV.", "Sunlight (AM1.5G) offers 1.3 mA/cm² above the band gap of 3.11 eV, of which a film 500 nm thick on a mirror, with no reflection at its front, absorbs 1.0. With only the radiative loss of a perfect absorber with that gap, a film's efficiency would be 2.5%."]}, "run_times": {"this_property": ["HSE06 single point with band energies (18 atoms, 24 k-points, bands at 4 k-points): 23 s on 16 vCPUs (AMD EPYC).", "r²SCAN single point with independent-particle optics (18 atoms, 45 k-points, 145 bands, k·p interpolation between the k-points): 66 s on 4 vCPUs (AMD EPYC).", "r²SCAN single point with independent-particle optics (18 atoms, 45 k-points, 1 k-point for the optics, 41 empty bands): 21 s on 4 vCPUs (AMD EPYC).", "Together these used 12 vCPU-minutes."]}}